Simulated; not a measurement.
{"formula": "NbV2S", "space_group": "Cmcm", "property": "surface energy and work function", "of": {"face": "(0 0 1)", "terminations": ["NbS, with V at 1.42 Å beneath it as cut", "V, with V at 0.78 Å beneath it as cut"]}, "method": {"name": "r²SCAN on a slab", "program": "dft", "known_error": "In our r²SCAN tests, work functions were 0.2 eV too low on average and up to 0.7 (37 faces of 16 crystals), and five elements' mean surface energies within 21% of measurement; compounds' are untested."}, "notes": ["The surface stress is rough: in our test on one face of a metal, it went from 0.8 to 1.9 N/m with the mesh and the thickness.", "The cut breaks 33.0 Nb–V (2.82 to 3.15 Å), 19.8 V–S (2.32 to 2.43 Å) and 6.6 V–V (2.84 Å) bonds per nm², for the two new faces together.", "The slab's two sides differ, so its energy and stress are their means, and any pair of numbers is in the order of the terminations.", "The slab is bare and stoichiometric. A learned potential (PET-OMat) chose its cut and starting positions, from which r²SCAN relaxed it, with its middle held. A reconstruction may have been missed, and no other thickness was tried."], "values": {"mean_surface_energy_J_per_m2": 2.24, "work_function_eV": [3.4, 4.03], "mean_tensile_surface_stress_averaged_over_directions_N_per_m": 2.6, "outer_atoms_move_out_from_slab_middle_A": [{"Nb": -0.28, "S": 0.14}, {"V": -0.13}]}, "structure": {"cell": {"a": 3.283, "b": 9.221, "c": 7.227}, "sites": [["Nb", "4c", 0, 0.0462, 0.25], ["V", "8f", 0, 0.3515, 0.0537], ["S", "4c", 0, 0.7615, 0.25]], "relaxed_in": "r²SCAN", "starting_structure": "a calculated one from the Alexandria database", "slab": {"atoms": 16, "thickness_A": 14.5, "surface_cell": {"a": 3.28, "b": 4.89, "gamma": 70.4}}}, "ground_state": {"method": "r²SCAN", "program": "dft", "energy_above_hull_meV_per_atom": 50, "magnetic_order": "none"}, "run_times": {"this_property": ["The learned potential PET-OMat, first guess at the structure, which DFT may not use (8 atoms): 8 s on 4 vCPUs (AMD EPYC).", "The learned potential PET-OMat, screening and relaxations of candidate slabs, 4 runs (at most 112 atoms): from 31 s (1 face) to 3.1 min (13 faces) on 16 vCPUs, summing to 5.1 min.", "r²SCAN relaxation in a fixed cell, 3 runs (cell with vacuum): from 11 s (24 atoms, 55 k-points, 6 steps) to 1.7 min (56 atoms, 20 k-points, 8 steps) on 16 vCPUs, summing to 2.8 min.", "r²SCAN single point, 6 runs: from 17 s (8 atoms, 2,601 k-points) to 2.0 min (56 atoms, 48 k-points, cell with vacuum) on 16 vCPUs (Intel Xeon), summing to 4.8 min.", "Together these used 3.4 vCPU-hours.", "These runs were for 3 cuts of its faces together."]}}